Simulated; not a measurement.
{"formula": "LiTlPbCl4", "space_group": "P2_1/m", "property": "spin–orbit splittings at the band edges", "method": {"name": "r²SCAN with spin–orbit coupling", "program": "dft", "known_error": "In our tests on 11 semiconductors with no atom heavier than tellurium, r²SCAN's split-off energies were typically 5% under the measured ones (in Carrier and Wei, arXiv:cond-mat/0403409), while its gaps are usually too narrow, and its spin splittings have had only one test against measurement (Sakano et al., arXiv:1205.3005)."}, "notes": ["The bands, and so the gap, were made self-consistent with spin–orbit coupling, with no atom moved.", "The crystal has an inversion, which with time reversal keeps every level twofold, so no band's spins are split.", "Coordinates of k are in the reciprocal axes of the conventional cell.", "The remaining notes are on the crystal's structure and ground state.", "Without spin–orbit coupling, the gap in r²SCAN+rVV10 of a halide of Tl or Pb is typically about 10% too narrow.", "With spin–orbit coupling a gap in r²SCAN+rVV10 is usually too narrow, so it needn't be nearer the real one than the gap without."], "structure": {"cell": {"a": 6.681, "b": 6.752, "c": 8.618, "beta": 109.24}, "sites": [["Li", "2e", 0.2182, 0.25, 0.3044], ["Tl", "2e", 0.735, 0.25, 0.9349], ["Pb", "2e", 0.7715, 0.25, 0.4433], ["Cl", "2e", 0.4209, 0.25, 0.1364], ["Cl", "2e", 0.4249, 0.25, 0.5781], ["Cl", "4f", 0.0189, 0.0055, 0.7295]], "relaxed_in": "r²SCAN+rVV10", "starting_structure": "a calculated one from the Alexandria database"}, "values": {"r²SCAN_gap_without_the_coupling_eV": 3.97, "r²SCAN_gap_with_the_coupling_eV": 3.39, "valence_top_at": "near k = (0.17, 0.17, 0.25)", "conduction_bottom_at": "near k = (0.5, 0.17, 0)", "valence_spin_splitting_meV": 0, "valence_spin_splitting_coefficient_α_eV_Å": 0, "conduction_spin_splitting_meV": 0, "conduction_spin_splitting_coefficient_α_eV_Å": 0}, "ground_state": {"method": "r²SCAN+rVV10", "program": "dft", "energy_above_hull_meV_per_atom": 51, "magnetic_order": "none"}, "notes_on_the_results": {"notes": ["Without the coupling, neither edge is a threefold level that lies clear of the other bands, so no split-off energy is given."]}, "run_times": {"this_property": ["r²SCAN single point (14 atoms, 24 k-points): 11 s on 4 vCPUs (Intel Xeon).", "r²SCAN single point (14 atoms, 120 k-points): 14 s on 16 vCPUs (Intel Xeon).", "r²SCAN single point with band energies, 2 runs (14 atoms, 24 k-points): 9 s (bands at 50 k-points) and 21 s (bands at 86 k-points) on 16 vCPUs (Intel Xeon).", "r²SCAN+SOC single point with band energies (14 atoms, 24 k-points, with a search for the band edges over many further k-points): 17 s on 16 vCPUs (Intel Xeon).", "Together these used 17 vCPU-minutes."]}}